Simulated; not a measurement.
{"formula": "TaV2W3Mo6", "space_group": "Cmmm", "property": "electric field gradients and quadrupole couplings", "method": {"name": "r²SCAN", "program": "dft", "known_error": "In our tests on 74 crystals, 83 quadrupole couplings of various elements lay typically 10% from the measured ones, and within 25% four times in five, though small ones can be far off."}, "notes": ["The gradients are for atoms at rest. Vzz is the tensor's principal value of largest size. A coupling is the size of eQVzz/h, for the isotope's tabulated quadrupole moment Q (Stone, IAEA, INDC(NDS)-0833, 2021). A site's number counts its element's sites in the structure's order.", "Spin–orbit coupling is left out, which can move the gradients at and beside Ta and W. In our tests it moved some heavy elements' by next to nothing, and Bi's in Bi₂Se₃ by over half.", "We haven't compared a gradient at W1 and W2 with measurement, so the known error doesn't cover it."], "caution": "Some of these results are doubtful; see the notes after them.", "values": {"sites": {"Ta": {"Vzz_1e21_V_per_m2": 2.2, "asymmetry": 0.16, "isotope": "181Ta", "quadrupole_coupling_size_MHz": 169, "highest_NQR_line_MHz": 36.1}, "V": {"Vzz_1e21_V_per_m2": 0.44, "asymmetry": 0.23, "Vzz_axis": "along c", "isotope": "51V", "quadrupole_coupling_size_MHz": 0.55, "highest_NQR_line_MHz": 0.117}, "W1": {"Vzz_1e21_V_per_m2": 4.01, "asymmetry": 0.08}, "W2": {"Vzz_1e21_V_per_m2": 2.66, "asymmetry": 0.69}, "Mo1": {"Vzz_1e21_V_per_m2": null}, "Mo2": {"Vzz_1e21_V_per_m2": null}}}, "structure": {"cell": {"a": 4.462, "b": 9.416, "c": 8.845}, "sites": [["Ta", "2a", 0, 0, 0], ["V", "4i", 0, 0.33, 0], ["W", "2d", 0, 0, 0.5], ["W", "4j", 0, 0.3336, 0.5], ["Mo", "4l", 0, 0.5, 0.2463], ["Mo", "8n", 0, 0.1682, 0.2484]], "relaxed_in": "r²SCAN", "starting_structure": "a calculated one from the Alexandria database"}, "ground_state": {"method": "r²SCAN", "program": "dft", "energy_above_hull_meV_per_atom": 54, "magnetic_order": "none"}, "notes_on_the_results": {"notes": ["In 10²¹ V/m², Vzz comes out as +0.73 (asymmetry 0.99) at Mo1 and +0.32 (asymmetry 0.90) at Mo2. That isn't given as a value, since it changes much with the k-points.", "At V, a coarser mesh of k-points changes the gradient by 10%.", "By Löwdin's projections, V's d orbitals hold 3.90 electrons, and dxy + dx²−y² − (dxz + dyz)/2 − dz² is +0.07, with z along the axis of Vzz. These counts move charge from anions to cations, so they compare only between sites with like neighbours, and to about 0.03 electron. A positive imbalance makes Vzz more positive, but uneven p orbitals, which aren't counted, often outweigh it.", "At Ta, W1 and W2, a coarser mesh of k-points may change the gradient by up to a quarter, or by 0.04 × 10²¹ V/m² where it is small.", "Where the asymmetry is near 1, Vzz's sign and axis say little."]}, "run_times": {"this_property": ["r²SCAN single point with electric field gradients, 2 runs (12 atoms): 11 s (540 k-points) and 18 s (1,024 k-points) on 16 vCPUs (AMD EPYC).", "r²SCAN single point (12 atoms, 540 k-points): 16 s on 16 vCPUs (AMD EPYC).", "Together these used 12 vCPU-minutes."]}}